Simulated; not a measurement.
{"formula": "LaMgIrSi2", "space_group": "I-4m2", "property": "orbital make-up of the electronic states", "method": {"name": "r²SCAN, with Löwdin's projections of the states", "program": "our DFT code", "known_error": "In our tests on 61 crystals, our DFT code and VASP agreed within 0.05 eV on a centre and 1 point on a share nine times in ten, but another choice of orbitals often changes a share by 10 to 60% of itself, and typically moves a centre by 0.1 eV, or by 0.3 for an early metal's d and 0.7 for a metal's p."}, "notes": ["Our DFT code projects the states on free atoms' orbitals, made orthogonal by Löwdin's method, and our own script averages over energy, so counts and shares are approximate.", "A shell's centre is the mean energy of the middle 80% of its filled states, over all its element's atoms, and its marks are the means around their 10% and 90% points. Its count includes its share of the bonds, so a formally empty shell has one too.", "Energies are from the Fermi level, and states are counted down to −12 eV, or −17 for La 5d and Si 3p. A shell may have gaps between its marks, so its centre is a mean and needn't be a level. Weight in a distant band can pull a mark far out, and the centre too.", "Densities of states are of both spins, and are converged to about 5%, except beside narrow peaks and in dips. Those at the Fermi level are averaged over about 0.1 eV, so beside a steep edge they take in its tail.", "The rest of the states lies in shells that aren't named, such as most elements' outer s, or in no orbital, as between the atoms. Most metals' empty p shells aren't projected on, so their neighbours' counts and shares take in part of that weight.", "The d shell of La is wide enough to take in part of the neighbours' states, so its weight in the filled states and at the Fermi level can be too high.", "The f shell of La is empty in the free atom, so its count is mixed in from other states, and its weight in the filled states and at the Fermi level depends much on the projection.", "These states are calculated without spin–orbit coupling, which would split Ir 5d."], "caution": "The crystal's structure or ground state is in some doubt; see the notes after the results.", "structure": {"cell": {"a": 4.158, "c": 10.799}, "sites": [["La", "2a", 0, 0, 0], ["Mg", "2c", 0, 0.5, 0.25], ["Ir", "2d", 0, 0.5, 0.75], ["Si", "4e", 0, 0, 0.3858]], "relaxed_in": "r²SCAN", "starting_structure": "a calculated one from the Open Quantum Materials Database"}, "values": {"filled_shells": {"La 5d": {"electrons_per_atom": 2.4, "centre_eV": -2.42, "lower_mark_eV": -7.7, "upper_mark_eV": -0.3}, "La 4f": {"electrons_per_atom": 0.2, "centre_eV": -1.85, "lower_mark_eV": -5.3, "upper_mark_eV": -0.3}, "Ir 5d": {"electrons_per_atom": 8.2, "centre_eV": -2.56, "lower_mark_eV": -4.4, "upper_mark_eV": -0.7}, "Si 3p": {"electrons_per_atom": 3.2, "centre_eV": -3.05, "lower_mark_eV": -6.4, "upper_mark_eV": -0.7}}, "states_at_the_fermi_level_per_eV_per_atom": 0.38, "mean_states_per_eV_per_atom_in_ranges_from_the_fermi_level": {"−1.5 to 0 eV": 0.74, "−0.3 to 0 eV": 0.52, "0 to 0.3 eV": 0.35, "0 to 1.5 eV": 0.26}, "shares_at_the_fermi_level_percent": {"Ir 5d": 31, "La 5d": 30, "Si 3p": 26, "La 4f": 3, "the rest": 11}, "states_at_the_fermi_level_per_eV_per_atom_of_its_element": {"La 5d": 0.58, "La 4f": 0.052, "Ir 5d": 0.59, "Si 3p": 0.24}}, "ground_state": {"method": "r²SCAN", "program": "our DFT code", "energy_above_hull_meV_per_atom": 81, "magnetic_order": "none"}, "notes_on_the_results": {"notes": ["Within 1.5 eV of the Fermi level the density of states, per eV and atom and averaged over about 0.1 eV, is highest (0.98) at −1.40 eV. It stays above half of that from −1.58 to −0.08 eV, which reaches beyond those 1.5 eV. Within 1.5 eV of the Fermi level it is lowest (0.18) at +1.45 eV.", "The remaining notes are on the crystal's structure and ground state.", "Another structure of this formula, one from our own calculations in space group P4/nmm, lies 73 meV per atom below the crystal."]}, "run_times": {"this_property": ["Our DFT code, r²SCAN single point with density of states (5 atoms, 9×9×9 k-mesh, 17×17×17 k-mesh for the density of states): 47 s on 4 vCPUs (AMD EPYC)."]}}